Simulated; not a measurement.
{"what": "Modifying a surface, as before an etch: added HF, on bare amorphous HfO₂", "coverage": "12 HF molecules in the cell, which is 10.0 per nm²", "series": "The coverage changes, through 1, 3, 6, 9, 12 and 18 in the cell.", "method": "Plane-wave PAW DFT in our DFT code, with a smooth cutoff centred on 570 eV, a Γ-centred 2×2 mesh, a dipole correction, and Gaussian smearing of 0.02 eV, extrapolated to zero. Slabs and gases were relaxed in r²SCAN+rVV10. RPBE, rev-vdW-DF2 and HSE06 are single points on the r²SCAN+rVV10 structures and lattice, and of those only rev-vdW-DF2 has dispersion. The cell keeps the untreated lattice, so a modified layer can be strained. Energies have no zero-point, thermal or spin–orbit terms, and none is a barrier. Each slab's energy had a search for lower electronic states, spin-polarised ones included (a lighter one in HSE06). Each gas is the lowest of a few shapes, in each functional's own lowest spin, which needn't be the measured ground state.", "starting_surface": "Hf₂₈H₆O₅₉, over 119.5 Å². The slab was cut from a glass that the learned potential PET-MAD-S 1.6 quenched from the melt, and that r²SCAN+rVV10 relaxed to zero stress. Its lower part is held, and carries three split water molecules. That potential placed the water, and annealed the slab, and r²SCAN+rVV10 then chose among several forms. This is one patch of 1.2 nm² of one glass, whose sites differ from each other and from other patches'.", "search": "Basin hopping with short anneals, on the learned potentials PET-MAD-XS and PET-MAD-S (1.6), which have no spin, tried 10,182 structures, with the added atoms on the surface, in its bonds and beneath it. From the lowest, 200 more were tried on another learned potential. The lowest structures at a neighbouring coverage (after a further search) and with other added elements were also tried here, first on a learned potential. The structure shown was missed by this coverage's own search, and found by a further search from a neighbouring coverage's lowest. The surface's own atoms could move, but none was added or lost. A structure didn't count if a molecule had come off (but for a hydride that hydrogen bonds hold), if two like added atoms had bonded, if one lay among the held atoms, or if it stood over 6 Å above the starting top. DFT calculated 28 of them and relaxed 22, with PET-MAD-S choosing the optimiser's steps. The lowest in this cell needn't be the real surface's form, nor one that it can reach.", "known_errors": "This surface's values haven't been checked against measurements. On elemental metals, r²SCAN+rVV10 overbound 14 measured adatoms by a mean 12% of their bonds (0.41 eV), and RPBE erred by 5%. Against nine measured enthalpies of reactions among main-group gases, the bare electronic energies were off by a mean 2% (0.16 eV) in r²SCAN+rVV10, 8% in RPBE, 5% in rev-vdW-DF2 and 2% in HSE06. Against four of tungsten's fluorides, which also lack spin–orbit coupling, r²SCAN+rVV10 overbound by a mean 7% (0.9 eV). Removal energies haven't been checked against measurements, and aren't etch rates. They can jump by several eV between coverages, with how well the hole heals. Of about 1,600 whose remaining atoms another calculation also reached, a fifth were over 10% lower with the rest in its lowest known form. RPBE's removal energies can be far below the others'. In one test each on Si, TiN and HfO₂, relaxing the slabs in RPBE at its own volume raised them by 1, 5 and 19% (up to 0.65 eV), which closed under a fifth of that difference. A second search, twice as hard and from another seed, ended over 0.05 eV a cell above or below the first in 3 of 78 plain overlayers, and in 33 of 76 rebuilt layers. Those 33 differed by a median 3% of the mean reaction energy (0.04 eV), and four by over 10%. On the same structures and one k-point, VASP differed from our DFT code by a mean 0.7% in both 173 reaction energies (0.01 eV) and 100 removal energies (0.03 eV). Lower structures can still have been missed. A rebuilt layer's shift of levels depends on the structure that its search ended in, which all the methods share. In 76 such layers a second search moved it by a mean 22% (0.24 eV) in r²SCAN+rVV10, and by up to 2 eV, with a change of sign. It moved 78 plain overlayers' shifts by a mean 4%, and seven of those by 0.05 to 0.5 eV.", "lowest_structure_in_r²SCAN+rVV10": "Back bonds broken in the cell: 12. Added atoms that lie beneath a neighbour, other than H on N, O or a halogen: 0. Atoms other than H, N, O, S and halogens that lie over 1.2 Å from the starting places that they best match: 2 Hf (up to 2.9 Å). Still whole: 1 of the 12 HF. New bonds among the surface's own atoms: 4 Hf–O. Formed, and still on the surface: 4 H₂O (3 bonded to an atom of the surface).", "reaction_energies_eV (negative is downhill)": [{"reaction": "HF(g) → HF(surface, split or whole)", "mean_from_the_starting_surface": {"r²SCAN+rVV10": -1.64, "RPBE": -1.0, "rev-vdW-DF2": -1.43, "HSE06": -1.35}, "methods_on_its_sign": "they agree", "mean_from_9_to_12_in_the_cell": {"r²SCAN+rVV10": -1.14, "RPBE": -0.67, "rev-vdW-DF2": -1.0, "HSE06": -0.9}}], "taking_off_an_atom": {"about": "The energy to take one atom of the surface into the gas, alone or with ligands from within 5 Å. PET-MAD-S ranked up to 12 unlike atoms that have enough within that reach, mostly with only their own and the nearest others, and DFT relaxed what the easiest of those left behind. That had no further search, so each value is an upper bound on its reaction's energy in this cell. A lone atom was taken from a modified site. Bonds and moves are net changes, since a like atom can drop into the hole. Only these products were tried.", "from_this_surface": [{"leaves_as": "HfF₄(g)", "its_unpaired_electrons_in_r²SCAN+rVV10": 0, "energy_eV": {"r²SCAN+rVV10": 4.02, "RPBE": 1.15, "rev-vdW-DF2": 3.11, "HSE06": 2.69}, "methods_on_the_sign": "they agree", "bonds_cut": {"Hf–O": 2, "Hf–F": 4}, "net_bonds_gained_by_the_rest": {"Hf–O": 1, "O–H": 1, "F–H": -1}, "its_ligands": "It had 4 of its 4 ligands already.", "atoms_tried": 6, "largest_move_of_the_rest_Å": 1.71, "with_the_rest_in_its_lowest_known_form": {"about": "Another calculation reached a lower structure of the remaining atoms, by taking HfF₄ off the surface with added HF (12 in the cell), in another structure of that surface. Getting there from this one may take several hops, which weren't calculated.", "energy_eV": {"r²SCAN+rVV10": 3.66, "RPBE": 0.89, "rev-vdW-DF2": 2.86, "HSE06": 2.4}}}, {"leaves_as": "H₂O(g)", "its_unpaired_electrons_in_r²SCAN+rVV10": 0, "energy_eV": {"r²SCAN+rVV10": 0.97, "RPBE": 0.46, "rev-vdW-DF2": 0.87, "HSE06": 0.74}, "methods_on_the_sign": "they agree", "its_ligands": "It had 2 of its 2 ligands already.", "atoms_tried": 12, "largest_move_of_the_rest_Å": 0.39}]}, "the_modified_layer": {"about": "All in r²SCAN+rVV10, as means over each group. For the surface's own atoms, two numbers are the values before and after the modification. Bonds are judged by distance. A back bond joins two of the starting surface's atoms, other than H and terminal groups, and counts as broken once it's 25% longer or another atom has gone into it. ICOHP (more negative for a stronger covalent bond, and not a bond energy) and the bond order ICOBI come from our DFT code's own, still provisional projection, and compare only between bonds of the same elements. Bader's charges are left out where their basins are in doubt. Löwdin's depend on the projection, and show only trends.", "added_atoms": [{"atoms": "6 F, bonded to 2 Hf", "height_over_those_Å": 0.68, "Bader_charge_e": -0.77, "Löwdin_charge_e": -0.46, "F–Hf": {"length_Å": 2.144, "range_Å": [2.04, 2.31], "ICOHP_eV": -3.82, "ICOBI": 0.38}}, {"atoms": "5 F, bonded to 1 Hf", "height_over_those_Å": 1.48, "Bader_charge_e": -0.73, "Löwdin_charge_e": -0.46, "F–Hf": {"length_Å": 1.95, "range_Å": [1.9, 2.01], "ICOHP_eV": -6.4, "ICOBI": 0.72}}, {"atoms": "1 F, bonded to 1 H", "height_over_those_Å": 0.94, "Bader_charge_e": -0.78, "Löwdin_charge_e": -0.51, "F–H": {"length_Å": 1.048, "ICOHP_eV": -7.39, "ICOBI": 0.48}}, {"atoms": "11 H, bonded to 1 O", "height_over_those_Å": 0.3, "Bader_charge_e": 0.64, "Löwdin_charge_e": 0.42, "H–O": {"length_Å": 0.975, "ICOHP_eV": -9.15, "ICOBI": 0.74}}, {"atoms": "1 H, bonded to 1 F", "height_over_those_Å": -0.94, "Bader_charge_e": 0.7, "Löwdin_charge_e": 0.41, "H–F": {"length_Å": 1.048, "ICOHP_eV": -7.39, "ICOBI": 0.48}}], "lowest_and_highest_added_atom_over_the_starting_top_Å": [-2.02, 1.57], "mean_distance_to_the_nearest_like_added_atom_Å": {"H": 1.93, "F": 2.65}, "the_surface's_atoms": [{"atoms": "2 Hf, bonded to 1 F of the added atoms", "rise_Å": -0.06, "Bader_charge_e": [2.68, 2.74], "change_of_Löwdin_charge_e": 0.04, "back_bonds_an_atom": {"before": 6.5, "kept": 6.0, "broken": 0.5}, "kept_back_bonds": {"to": "O", "length_Å": [2.174, 2.155], "ICOHP_eV": [-4.27, -4.45], "ICOBI": [0.521, 0.536]}}, {"atoms": "3 Hf, bonded to 2 F of the added atoms", "rise_Å": -0.02, "Bader_charge_e": [2.66, 2.78], "change_of_Löwdin_charge_e": 0.08, "back_bonds_an_atom": {"before": 5.0, "kept": 4.3, "broken": 0.7, "new": {"O": 0.3}}, "kept_back_bonds": {"to": "O", "length_Å": [2.06, 2.122], "ICOHP_eV": [-5.49, -4.71], "ICOBI": [0.705, 0.565]}}, {"atoms": "1 Hf, bonded to 4 F of the added atoms", "rise_Å": -0.15, "Bader_charge_e": [2.65, 2.83], "change_of_Löwdin_charge_e": 0.18, "back_bonds_an_atom": {"before": 5.0, "kept": 1.0, "broken": 4.0, "new": {"O": 1.0}}, "kept_back_bonds": {"to": "O", "length_Å": [1.99, 1.984], "ICOHP_eV": [-6.06, -6.39], "ICOBI": [0.764, 0.792]}}, {"atoms": "1 Hf, bonded to 5 F of the added atoms", "rise_Å": 0.94, "Bader_charge_e": [2.67, 2.84], "change_of_Löwdin_charge_e": 0.26, "back_bonds_an_atom": {"before": 6.0, "kept": 1.0, "broken": 5.0, "new": {"O": 1.0}}, "kept_back_bonds": {"to": "O", "length_Å": [2.18, 2.265], "ICOHP_eV": [-3.92, -3.01], "ICOBI": [0.485, 0.35]}}, {"atoms": "3 O, bonded to 1 H of the added atoms", "rise_Å": -0.04, "Bader_charge_e": [-1.33, -1.3], "change_of_Löwdin_charge_e": 0.03, "back_bonds_an_atom": {"before": 2.7, "kept": 2.0, "broken": 0.7, "new": {"Hf": 0.3}}, "kept_back_bonds": {"to": "Hf", "length_Å": [2.126, 2.209], "ICOHP_eV": [-4.97, -3.98], "ICOBI": [0.635, 0.468]}}, {"atoms": "2 O, bonded to 2 H of the added atoms", "rise_Å": 0.94, "Bader_charge_e": [-1.28, -1.24], "change_of_Löwdin_charge_e": 0.03, "back_bonds_an_atom": {"before": 2.0, "kept": 1.0, "broken": 1.0}, "kept_back_bonds": {"to": "Hf", "length_Å": [1.97, 2.296], "ICOHP_eV": [-7.05, -3.16], "ICOBI": [0.947, 0.36]}}, {"atoms": "2 lifted O, bonded to 2 H of the added atoms", "rise_Å": 1.67, "Bader_charge_e": [-1.33, -1.24], "change_of_Löwdin_charge_e": 0.05, "back_bonds_an_atom": {"before": 2.5, "kept": 0.5, "broken": 2.0}, "kept_back_bonds": {"to": "Hf", "length_Å": [2.514, 2.279], "ICOHP_eV": [-1.8, -3.21], "ICOBI": [0.248, 0.365]}}], "broken_back_bonds_in_the_cell": 12, "held_by_hydrogen_bonds_alone": {"H₂O": 1, "HF": 1}}, "levels_eV": {"about": "The edges are the highest filled and lowest empty levels on the mesh, from the vacuum over the top face. The whole slab's are often states of its untreated back, so the upper half's take only levels with a third or more of their weight above about the starting slab's middle, and can jump by 1 eV or more as a level crosses that share. They are a thin slab's, which may be surface states, and aren't the bulk's ionisation energy or electron affinity.", "edges": {"r²SCAN+rVV10": {"before": {"whole_slab": [-7.07, -2.8], "upper_half": [-7.07, -2.8]}, "after": {"whole_slab": [-6.98, -2.47], "upper_half": [-6.98, -2.47]}}, "HSE06": {"before": {"whole_slab": [-7.76, -2.43], "upper_half": [-7.76, -2.43]}, "after": {"whole_slab": [-7.75, -2.12], "upper_half": [-7.75, -2.12]}}}, "rise_of_the_vacuum_level_over_the_held_atoms'_potential": {"r²SCAN+rVV10": -0.14, "RPBE": -0.12, "rev-vdW-DF2": -0.19, "HSE06": -0.07}}, "other_structures": {"others_that_r²SCAN+rVV10_relaxed_to_within_0.01_to_0.2_eV_a_cell": 2, "some_with_other_sites_or_bonds (which needn't be the next lowest)": [{"r²SCAN+rVV10_energy_above_this_one_eV_a_cell": 0.44, "added_atoms": "12 H bonded to 1 O; 7 F bonded to 2 Hf; 3 F bonded to 1 Hf; 1 F bonded to 1 Hf, with at least one of those over 0.6 Å above it; 1 F bonded to 3 Hf, with at least one of those over 0.6 Å above it. Broken bonds of the surface's own: 13. New ones: 5."}, {"r²SCAN+rVV10_energy_above_this_one_eV_a_cell": 0.71, "added_atoms": "11 H bonded to 1 O; 6 F bonded to 1 Hf; 3 F bonded to 2 Hf, with at least one of those over 0.6 Å above it; 1 F bonded to 1 H and 1 Hf; 1 F bonded to 1 Hf, with at least one of those over 0.6 Å above it; 1 F bonded to 2 Hf; 1 H bonded to 1 F. Broken bonds of the surface's own: 7. New ones: 1."}]}, "structure": {"about": "Relaxed in r²SCAN+rVV10, in Cartesian Å, and without its 46 deepest atoms.", "cell": [[11.045, 0.0, 0.0], [-0.301, 10.819, 0.0], [0.0, 0.0, 31.0]], "added": ["H 5.61 8.17 14.71", "F 7.77 4.43 14.42", "H 5.07 0.22 14.29", "H 8.62 10.29 13.98", "H 2.94 2.69 13.78", "H 7.25 9.50 13.76", "F 6.19 2.42 13.64", "H 3.44 10.73 13.58", "F 0.09 0.06 13.57", "H 0.53 1.68 13.30", "F 2.54 7.03 13.29", "H 5.35 8.67 13.28", "H -0.07 3.15 13.21", "F 8.62 1.71 12.85", "H 0.84 8.91 12.84", "F 9.79 4.14 12.77", "H 10.39 10.75 12.63", "F 2.86 9.79 12.54", "F 7.21 6.55 12.43", "F 6.25 0.09 12.36", "F 5.87 4.49 12.35", "H 8.73 6.79 12.14", "F 5.11 7.83 11.66", "F 3.76 5.72 11.12"], "others": ["O 5.68 8.95 14.15", "O 4.29 0.66 13.92", "O 8.07 9.84 13.32", "O 0.74 2.61 13.09", "O 3.29 2.88 12.90", "Hf 7.75 3.55 12.73", "Hf 4.90 1.82 12.06", "O 0.78 8.56 11.95", "O 9.60 6.83 11.70", "O 1.14 5.01 11.67", "Hf 1.99 6.86 11.46", "O 9.81 10.59 11.46", "Hf 8.00 0.14 11.32", "Hf 1.95 3.13 11.24", "O 6.65 2.32 11.18", "Hf 5.86 6.13 11.06", "O 1.64 1.11 11.02", "O 8.30 4.47 10.91", "Hf 10.33 5.08 10.73", "O 8.09 8.99 10.73", "O 3.91 2.99 10.64", "Hf 2.34 10.15 10.63", "Hf 10.07 8.56 10.63", "O 4.38 0.42 10.62", "O -0.03 3.09 10.26", "O 2.89 8.14 10.19", "O 8.84 1.63 10.13", "O 0.36 6.90 10.00", "Hf 10.80 1.06 9.95", "O 0.47 9.86 9.71", "O 6.59 10.52 9.64", "O 5.83 4.52 9.60", "Hf 7.55 3.14 9.50", "O 6.69 6.94 9.45", "O 2.07 4.04 9.19", "Hf 4.01 3.92 8.81", "Hf 7.34 8.77 8.80", "O 9.37 8.07 8.71", "O 10.32 5.03 8.71", "Hf 5.16 0.30 8.68", "O 2.86 10.20 8.55", "O 4.18 6.15 8.40", "O 1.03 1.49 8.34", "O 10.02 0.15 8.22", "O 6.85 1.81 8.20", "Hf 3.39 7.98 8.18", "O 5.19 9.05 8.17"]}, "run_times": ["r²SCAN+rVV10 relaxation of the starting surface in our DFT code, with other functionals' single points (93 atoms): 1,091 s on 16 vCPUs (AMD EPYC).", "r²SCAN+rVV10 relaxations of a gas in our DFT code, with other functionals' single points, 3 runs (2 to 5 atoms): 202 to 1,851 s each on 8 vCPUs (AMD EPYC).", "relaxations with the treatment undone, on the learned potential PET-MAD-S (1.6): 48 s on 16 vCPUs (AMD EPYC 9755).", "HSE06 single points in our DFT code, from r²SCAN+rVV10's states (93 atoms): 49 s on one H200.", "basin hopping on the learned potentials PET-MAD-XS and PET-MAD-S (1.6), 6 runs (117 atoms): 2,123 to 4,772 s each on 16 vCPUs (AMD EPYC, Intel Xeon).", "random changes to structures, with no calculation: 7 s on 4 vCPUs (Intel Xeon).", "relaxations with a learned potential, and not DFT, 8 runs (117 atoms): 2 to 22 s each on one shared H100.", "r²SCAN+rVV10 relaxations of a coverage's candidates in our DFT code, with other functionals' single points, 3 runs (117 atoms): 2,109 to 2,681 s each on 16 vCPUs (AMD EPYC, AMD EPYC 9755).", "r²SCAN+rVV10 relaxations of the surfaces that products leave behind, in our DFT code, with other functionals' single points (114 atoms): 4,223 s on 16 vCPUs (AMD EPYC 9755).", "HSE06 single points in our DFT code, from r²SCAN+rVV10's states (117 atoms): 161 s on one H100."]}